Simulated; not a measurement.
{"title": "F₂ breaking the Si–Si back bond of (*Si)₂SiCl₂, on Si(111), with one Cl on each top Si atom (after 1 Cl₂)", "sort": "cleavage of a back bond", "process": "chemical etching, by neutral molecules or atoms in a vacuum, with no ions, light or solvent", "equation": "(*Si)₂SiCl₂ + F₂(g) → (*Si)SiCl₂F + *SiF", "notation": "A star marks an atom that is bound to the rest of the solid, a dot a dangling bond, and (g) one molecule or atom in the gas.", "surface": "Si(111), with one Cl on each top Si atom. The surface had already been through (*Si)₃SiCl + Cl₂(g) → (*Si)₂SiCl₂ + *SiCl. Each earlier step gave the lowest such product that a search found, whatever its barrier. Cl74 also leans on Si46, at 2.6 Å, which the site's formula leaves out.", "molecules": ["F₂, fluorine"], "series": [{"series": "A molecule breaks one of a surface atom's bonds (the proton's relay: none; the surface: Si(111), with one Cl on each top Si atom; the site: 1; the bond: to *Si (a back bond); the atom's end groups: Cl₂; the atom's bonds to the solid: 2; the earlier steps: 1 × Cl₂)", "what_changes": "the etchant", "here": "F₂"}, {"series": "A molecule breaks one of a surface atom's bonds (the etchant: F₂; the proton's relay: none; the atom's end groups: Cl₂; the atom's bonds to the solid: 2; the earlier steps: 1 × Cl₂; the kind of bond: one to the solid)", "what_changes": "the surface and its site", "here": "Si(111), with one Cl on each top Si atom; site 1; (*Si)₂SiCl₂; bond to *Si (a back bond)"}, {"series": "A molecule breaks one of a surface atom's bonds (the etchant: F₂; the proton's relay: none; the surface: Si(111), with one Cl on each top Si atom; the site: 1; the atom's end groups at first: Cl; the kind of bond: one to the solid; the earlier steps' gas: Cl₂)", "what_changes": "the number of earlier steps on that atom", "here": "1, (*Si)₂SiCl₂, bond to *Si (a back bond)"}], "method": {"slab": "The slab was cut from the bulk crystal, with 3 bilayers and an H-capped back. The lowest bilayer and its H are held. For this record DFT relaxed all but the 27 held atoms of the slab's 74 (Si₅₄H₉Cl₁₁), in a periodic cell of 11.53 by 11.53 Å at 120° (1.15 nm²) that is 27.5 Å high.", "dft": "Plane-wave PAW DFT, with a cutoff of 570 eV (around which the plane waves fade out), a 2×2 mesh of k-points shifted from Γ by 0.5 and 0.5 of a step, Gaussian smearing of 0.01 eV and a dipole correction. Each gas is one molecule in a box, at the same cutoff. Structures were converged on r²SCAN+rVV10's own forces, to 0.03 eV/Å unless a doubt says otherwise, by our optimiser, in which a learned potential only chooses the next point. Each energy is then a single point with a search for lower electronic states, magnetic ones included. The values in HSE06-D3(BJ), rev-vdW-DF2, RPBE and ωB97M-V are such single points on r²SCAN+rVV10's structures, and not those methods' own minima or saddles. RPBE has no dispersion term, so can put a state that dispersion binds, as it does a large adsorbed molecule, far too high.", "search": "Paths were searched with the potential PET-MAD (PET-MAD-S 1.6, learned from r²SCAN without spin), with D3(BJ) added. From 2 choices of reacting atoms it relaxed 96 poses with the bonds half made, tried to climb from 3 of them to saddles, and drove the bonds from 10 other starts, and found 3 paths, repeats included. 2 of the lowest paths were then tried in DFT. A path, or another reaction altogether, may exist. Beside those counts, a second search from 22 new starts, with another learned potential, offered DFT no further path. Paths that begin after some other reaction were refused. That was so for 7 of the first search's tries, so another reaction may come first. Products with no other broken bond were also sought from every side of the bond. In a further try DFT led the etchant to the bond along 2 open lines, which PET-MAD had helped to choose. It also started again from 1 saddle of earlier searches, with the product at any like bond now counting. On a line, one of the etchant's atoms was held near points 0.2 Å apart while the rest relaxed roughly, and was then let go. Saddles were sought freely from the humps of any line that ended as asked. Of 3 starts, none gave the step's new bonds with no other change, and 3 took the etchant to another atom or bond.", "zero_point_terms": "They are harmonic, from the vibrations of 11 atoms at and around the reacting bonds, with all the others held.", "warnings": "The optimiser's points go through the program's interface for dynamics, which can warn of a trajectory's energy whenever the search jumps to an unrelated structure. A real change of electronic state at a given structure shows against its single point, and is then listed as a doubt."}, "known_errors": ["Where 17 saddles from the same search were set against experiments, mostly for small molecules on silicon and metals, r²SCAN+rVV10's energy from the gas was off by 0.38 eV on average (70% of their mean size), and too low in 16. Against seven measured activation energies of eliminations from silanes, halodisilanes and germanes in the gas, r²SCAN+rVV10 with zero-point terms was off by 0.18 eV on average (8%), and missed our mark on the changes between like reactions (0.28 eV off, or about 100% of their mean size). On those molecules ωB97M-V (7%) and CCSD(T) (5%) met our marks. The highest step of one atom's removal didn't predict the measured activation energies of eight whole etches of Si and SiO₂, and missed our mark. Three of those, all by halogens or their atoms, had a stage for which no path to a stable product was found, and the other five were off by 0.8 eV on average (about 80%).", "In a random 44 steps with a whole barrier, a harder search from another seed moved that by a mean 0.04 eV (3%), and lowered no highest saddle by over 0.05 eV, but in two it found only a barrier 0.3 or 0.5 eV (5 or 48%) higher. Of eight with a partial or stray path, it lowered one by 1.05 eV (75% of those barriers' mean). Of 11 with no barrier, it gave a saddle in one. ", "Energies are electronic ones, extrapolated to no smearing, with no zero-point, thermal or entropy terms and no spin–orbit coupling. They hold for this slab and coverage, and the slab's size wasn't varied for this case.", "A surface that earlier steps prepared may not be in its lowest form. "], "doubts": ["In this step both of the molecule's halves form new bonds. A step in which one atom is taken and the rest escapes as a radical wasn't searched, and may be easier.", "Some of these results are doubtful; see the notes after them."], "reacting_bonds": {"mechanism_searched": "The reacting Si atom gains F, and the Si atom from which it parts gains F.", "where_the_product's_search_began": "directly", "bonds_to_form": ["Si46–F75", "Si45–F76"], "bonds_to_break": ["F75–F76", "Si46–Si45"]}, "outcome": "No path for this step was found, so the barrier is unknown. The search ended thus: “The etchant had already reacted where the path began.” The product is the lowest that a separate search with the potential found, relaxed by DFT. But a freer search for the etchant's first reaction there, which has a record of its own, did find a path on which this bond parts.", "values": [{"quantity": "barrier", "definition": "No path was found.", "eV": null}, {"quantity": "adsorption energy", "definition": "The energy of the adsorbed complex less that of the reactants apart. It's negative where the gas binds, before it reacts. Only places near the reacting sites were searched.", "eV": {"r²SCAN+rVV10": -0.15, "HSE06-D3(BJ)": 0.0, "rev-vdW-DF2": -0.17, "RPBE": 0.03}, "agreement": "The slab's 3 methods with dispersion span 0.17 eV, or 113% of r²SCAN+rVV10's value.", "zero_point_term_to_add_eV": {"r²SCAN+rVV10": 0.01}}, {"quantity": "reaction energy", "definition": "The energy of the surface after the step less that of the reactants apart. It's negative where the step releases energy.", "eV": {"r²SCAN+rVV10": -8.02, "HSE06-D3(BJ)": -7.48, "rev-vdW-DF2": -7.48, "RPBE": -6.95, "ωB97M-V": -8.04}, "agreement": "The slab's 4 methods with dispersion agree on the sign, and span 0.56 eV, or 7% of r²SCAN+rVV10's value. RPBE, without dispersion, has the same sign as r²SCAN+rVV10.", "zero_point_term_to_add_eV": {"r²SCAN+rVV10": 0.07}}], "notes": ["HSE06-D3(BJ)'s values are less sure, since the program warned of the surface after the step (dispersion reference change).", "D3's coefficients for Si switch near these structures, by a step of about 0.05 eV for each such atom, so HSE06-D3(BJ)'s values, and any that build on them, are less sure."], "states": {"about": "All of these are r²SCAN+rVV10's, unless a key names another method. An atom's number is its place in the cell, and a bonded neighbour is any atom within about 1.3 times the sum of the covalent radii, which at a saddle can be a mere contact. Energies count from the surface before the step, with any arriving gas far away. Bader's charges are left out where their basins were doubtful, and on a slab with covalent bonds between like atoms, where their signs can mislead. Löwdin's are on another scale, and are too positive by the electrons that their orbitals miss, as their mean shows. A slab's gap and edges are those of the whole thin slab at its k-points, surface states and underside included, so they aren't the material's own. Those points omit Γ, so they can overstate even the slab's gap, and serve only to compare states. Where a molecule has no bound empty level, its LUMO is a state of its box. The dipole is the whole cell's, and is positive where its positive end is on top.", "in_order": [{"state": "the surface before the step", "is": "a minimum", "lengths_Å": {"Si46–Si45": 2.42}, "bonded_neighbours_Å": {"Si45": "Si54 2.30, Si48 2.35, Si46 2.42, Si30 2.47", "Si46": "Cl64 2.05, Cl73 2.06, Cl74 2.61, Si45 2.42, Si43 2.42"}, "loewdin_charges_e": {"Si45": -0.02, "Si46": 0.63, "mean of all atoms": 0.05}, "gap_eV": {"r²SCAN+rVV10": 1.47, "HSE06-D3(BJ)": 1.9}, "band_edges_from_the_vacuum_eV": {"r²SCAN+rVV10": {"highest_filled": -6.08, "lowest_empty": -4.61}, "HSE06-D3(BJ)": {"highest_filled": -6.4, "lowest_empty": -4.51}}, "dipole_e_Å": -0.67}, {"state": "the arriving gas", "is": "a molecule of F₂", "lengths_Å": {"F75–F76": 1.4}, "bonded_neighbours_Å": {"F75": "F76 1.40", "F76": "F75 1.40"}, "loewdin_charges_e": {"F75": 0.02, "F76": 0.02, "mean of all atoms": 0.02}, "homo_lumo_gap_eV": {"r²SCAN+rVV10": 4.73, "HSE06-D3(BJ)": 7.19}}, {"state": "the adsorbed complex", "is": "a minimum off the path, the lowest that was found with the gas whole, which may lie at another site", "energy_eV": -0.15, "lengths_Å": {"F75–F76": 1.43, "F75–Cl64": 2.61, "F75–Cl65": 3.2}, "bonded_neighbours_Å": {"Cl64": "Si46 2.07", "Cl65": "Si47 2.06", "F75": "F76 1.43", "F76": "F75 1.43"}, "loewdin_charges_e": {"Cl64": -0.16, "Cl65": -0.18, "F75": -0.02, "F76": -0.03, "mean of all atoms": 0.05}, "gap_eV": {"r²SCAN+rVV10": 1.08, "HSE06-D3(BJ)": 1.9}, "dipole_e_Å": -0.79}, {"state": "the surface after the step", "is": "a minimum", "energy_eV": -8.02, "lengths_Å": {"Si46–F75": 1.58, "Si45–F76": 1.64, "F75–F76": 4.49, "Si46–Si45": 4.82}, "bonded_neighbours_Å": {"Si45": "F76 1.64, Si30 2.32, Si54 2.32, Si48 2.33", "Si46": "F75 1.58, Cl64 2.04, Cl73 2.05, Si43 2.52", "F75": "Si46 1.58", "F76": "Si45 1.64"}, "loewdin_charges_e": {"Si45": 0.57, "Si46": 1.13, "F75": -0.47, "F76": -0.48, "mean of all atoms": 0.05}, "gap_eV": {"r²SCAN+rVV10": 1.37, "HSE06-D3(BJ)": 1.83}, "band_edges_from_the_vacuum_eV": {"r²SCAN+rVV10": {"highest_filled": -6.27, "lowest_empty": -4.9}, "HSE06-D3(BJ)": {"highest_filled": -6.61, "lowest_empty": -4.78}}, "dipole_e_Å": -0.78}]}, "structures": {"about": "Positions in Å of the reacting groups and the atoms that hold them, with the vacuum along +z. The minima and saddles are r²SCAN+rVV10's. The slab is periodic in its plane, so two bonded atoms may be printed a cell apart.", "the surface before the step": "Si30 3.80 2.23 11.56; Si43 1.70 5.41 14.01; Si45 3.62 2.09 14.02; Si46 3.05 3.98 15.42; Si48 5.64 1.07 14.63; Si54 1.73 0.89 14.58; Cl64 2.16 3.46 17.19; Cl73 4.67 4.91 16.29; Cl74 4.33 4.71 13.26", "the surface after the step": "Si30 3.82 2.14 11.29; Si43 1.78 5.78 14.43; Si45 3.65 2.13 13.60; Si46 2.51 5.52 16.82; Si48 5.66 1.39 14.52; Si54 1.83 1.00 14.49; Cl64 3.05 3.68 17.51; Cl73 1.13 6.15 18.20; Cl74 4.91 4.58 15.24; F75 3.73 6.49 17.10; F76 3.01 3.64 13.71"}, "notes_on_the_results": {"doubts": ["The layer is crowded, with a Cl of the reacting atom 3.05 Å from another atom's, and the energies include that strain or its relief.", "In the surface before the step Cl74 lies 2.2 Å under Si46, where it may not get directly from the gas."]}, "run_times": ["search for the lowest product with the learned potential PET-MAD and D3(BJ), 2 runs (74 to 76 atoms): 164 to 251 s each on 16 vCPUs (AMD EPYC, Intel Xeon).", "r²SCAN+rVV10 relaxation, with the learned potential PET-MAD choosing the steps, 11 runs (72 to 76 atoms): 22 to 301 s each on 16 vCPUs (AMD EPYC, AMD EPYC 9755, Intel Xeon).", "r²SCAN+rVV10 single point, with a search for lower electronic states, 14 runs (72 to 76 atoms): 39 to 577 s each on 16 vCPUs (AMD EPYC, Intel Xeon).", "r²SCAN+rVV10 relaxation of a molecule in the DFT code, with the learned potential PET-MAD choosing the steps, 2 runs (2 atoms): 10 to 16 s each on 8 vCPUs (AMD EPYC).", "r²SCAN+rVV10 single point of a molecule in the DFT code, with a search for lower electronic states, 2 runs (2 atoms): 13 to 18 s each on 8 vCPUs (AMD EPYC).", "relaxations with the learned potential PET-MAD and D3(BJ) (74 atoms): 126 s on 8 vCPUs (AMD EPYC).", "search for the step's paths with the learned potential PET-MAD and D3(BJ), 2 runs (76 atoms): 1,041 to 2,077 s each on 16 vCPUs (AMD EPYC).", "starts for a second search with the learned potential PET-MAD and D3(BJ), 2 runs (76 atoms): 183 to 210 s each on 8 vCPUs (AMD EPYC, Intel Xeon).", "searches for saddles and their ends with a learned potential, and not DFT, 2 runs (76 atoms): 100 to 187 s each on one shared H100.", "r²SCAN+rVV10 search for saddles and their ends in the DFT code, with the learned potential PET-MAD choosing the steps, 2 runs (76 atoms): 3,480 to 4,428 s each on 16 vCPUs (AMD EPYC, Intel Xeon).", "rev-vdW-DF2 single point of a molecule in the DFT code, with a search for lower electronic states (2 atoms): 8 s on 8 vCPUs (AMD EPYC).", "RPBE single point of a molecule in the DFT code, with a search for lower electronic states (2 atoms): 5 s on 8 vCPUs (AMD EPYC).", "HSE06-D3(BJ) single point of a molecule in the DFT code, with a search for lower electronic states (2 atoms): 14 s on 8 vCPUs (AMD EPYC).", "ωB97M-V single point of a molecule in the DFT code, with a search for lower electronic states (2 atoms): 33 s on 8 vCPUs (AMD EPYC).", "rev-vdW-DF2 single point, with a search for lower electronic states, 3 runs (74 to 76 atoms): 54 to 86 s each on 16 vCPUs (AMD EPYC, Intel Xeon).", "RPBE single point, with a search for lower electronic states, 3 runs (74 to 76 atoms): 51 to 137 s each on 16 vCPUs (AMD EPYC, Intel Xeon).", "HSE06-D3(BJ) single point, with a search for lower electronic states (74 atoms): 443 s on 16 vCPUs (Intel Xeon).", "ωB97M-V single point, with a search for lower electronic states, 2 runs (74 to 76 atoms): 48 to 49 s each on one H100.", "HSE06-D3(BJ) single point, with a search for lower electronic states, 2 runs (76 atoms): 18 to 20 s each on one H100.", "r²SCAN+rVV10 force constants by finite differences in the DFT code, 6 runs (74 to 76 atoms): 811 to 1,236 s each on 16 vCPUs (Intel Xeon).", "r²SCAN+rVV10 force constants by finite differences in the DFT code (2 atoms): 20 s on 8 vCPUs (AMD EPYC).", "rev-vdW-DF2 single points on 3 structures in the DFT code, with a search for lower electronic states (76 atoms): 323 s on 16 vCPUs (Intel Xeon).", "RPBE single points on 3 structures in the DFT code, with a search for lower electronic states (76 atoms): 494 s on 16 vCPUs (Intel Xeon).", "HSE06-D3(BJ) single points on 3 structures in the DFT code, with a search for lower electronic states (76 atoms): 52 s on one H100.", "search for open lines to the bond with the learned potential PET-MAD and D3(BJ) (76 atoms): 385 s on 16 vCPUs (Intel Xeon).", "r²SCAN+rVV10 search for a direct attack in the DFT code, with the learned potential PET-MAD choosing the steps, 3 runs (76 atoms): 542 to 2,030 s each on 16 vCPUs (Intel Xeon).", "search for an intact product with the learned potential PET-MAD and D3(BJ) (76 atoms): 326 s on 16 vCPUs (AMD EPYC)."]}